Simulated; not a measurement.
{"formula": "Ti4FeCo3", "space_group": "P4/mmm", "property": "optical response and colour of a metal", "method": {"name": "r²SCAN", "program": "dft", "known_error": "In our tests on 21 metals, its reflectance near 633 nm missed the measured one by 4 percentage points in the median, but by 19 to 28 in copper, TiN and AuAl₂, and in an earlier test by 38 in VN."}, "notes": ["The spectrum is that of independent particles, without local fields or spin–orbit coupling. The free electrons' damping isn't calculated, but taken as 0.1 eV. The transitions between bands are smeared by 0.1 eV, and their lifetimes, which would smooth peaks and dips, are left out.", "A reflectance is a flat surface's at normal incidence, and the colour is that of its mirror reflection in daylight. They and ε are means over polarisations. The film is free-standing and has that mean ε, and the sunlight is AM1.5G. The sphere is far smaller than the wavelength, and a value for a range is a mean over photon energy.", "These are the figures of the magnetic order that is given, and can change much with that order. The plasma energy and colour can be far off if the moments are false.", "The lowest plasmon is taken as the first energy at which ε₁ rises through zero with an ε₂ under 2, or under 5 if that zero is sharp. The strongest peak of energy loss can lie far higher. Over 8 eV ε₁ often grazes zero, so the plasmon can be many eV wide, and another zero could have counted. Its energy hasn't been tested against measurement.", "The remaining notes are on the crystal's structure and ground state.", "r²SCAN can give a metal moments that are too large, or that the real one lacks, and can choose the wrong order."], "structure": {"cell": {"a": 4.222, "c": 5.971}, "sites": [["Ti", "4i", 0, 0.5, 0.2481], ["Fe", "1a", 0, 0, 0], ["Co", "1b", 0, 0, 0.5], ["Co", "1c", 0.5, 0.5, 0], ["Co", "1d", 0.5, 0.5, 0.5]], "relaxed_in": "r²SCAN", "starting_structure": "a calculated one from the Alexandria database"}, "values": {"unscreened_plasma_energy_of_free_electrons_eV": 4.43, "polarisation_of_plasmon_and_onset": "none, as they are those of the mean ε", "lowest_plasmon_eV": 8.85, "interband_onset_eV": null, "reflectance_percent": {"450 nm": 52, "550 nm": 53, "633 nm": 50, "650 nm": 49}, "permittivity_at_633_nm": {"ε1": 14, "ε2": 21}, "interband_ε2": {"0.5 eV": 20, "0.75 eV": 12, "1 eV": 11, "1.25 eV": 14, "1.5 eV": 19, "2 eV": 22, "3 eV": 27, "5 eV": 9.3}, "colour_CIELAB": {"L*": 77, "a*": -1, "b*": 0, "C*": 1}, "sunlight_absorbed_by_an_opaque_piece_percent": 47, "daylight_through_a_10_nm_film_percent": 18, "width_of_hyperbolic_range_eV": 0.0, "absorption_of_a_small_sphere_in_water_um2_per_um3": {"400 to 700 nm": 8.4, "700 to 1350 nm": 5.1}, "mean_interband_ε2_from_800_to_2500_nm": 14}, "ground_state": {"method": "r²SCAN", "program": "dft", "energy_above_hull_meV_per_atom": 0, "magnetic_order": "ferromagnetic"}, "notes_on_the_results": {"notes": ["The mean ε₁ first rises through zero at 0.98 eV, but with an ε₂ of 13 that is too damped to count as a plasmon. The lowest zero that is sharp, or has little loss, is the plasmon at 8.85 eV.", "Up to 8 eV, the mean ε₂ of the transitions between bands has local peaks of 27 at 3.0 eV and 3.7 at 7.1 eV. It is already over 1 at 0.3 eV, the lowest energy that is looked at, so no onset is given. A clear window, in which it stays under 1 just above the plasmon, is looked for only where the plasmon lies under 5 eV.", "Between 0.5 and 5 eV, a small sphere of it in water absorbs with its most prominent peak at 0.95 eV, where its cross-section for each volume is 7.5 μm² per μm³ and ε is −2.0 + 13i for the polarisation that absorbs most. By 5 eV that cross-section has risen further, to 53. The sphere's plasmon needs ε₁ near −3.5 and a small ε₂.", "From 3.28 eV to 3.34 eV, ε₁ is negative for one polarisation and positive for another. But to count as hyperbolic it has to be larger in size than ε₂ in both, and no such range is 0.05 eV wide. Within that stretch it comes nearest at 3.32 eV, where ε is 0.46 + 25i across c and −0.41 + 24i along c."]}, "run_times": {"this_property": ["r²SCAN single point with independent-particle optics (8 atoms, 810 k-points, 405-point k-mesh for the optics, 134 bands, k·p interpolation between the k-points, spin-polarised): 2.0 min on 4 vCPUs (AMD EPYC)."]}}